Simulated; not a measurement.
{"formula": "Cd2UO5", "space_group": "C2/c", "property": "effective masses", "method": {"name": "r²SCAN without spin–orbit coupling or phonons, as the bare bands' conductivity masses, averaged over each edge's carriers at 300 K", "program": "The DFT code and BoltzTraP2 26.3.1"}, "notes": ["A carrier's mass is the harmonic mean over directions.", "The distance to the next band is the least at one k-point, among the states within 0.1 eV of the edge.", "A density-of-states mass gives the effective density of states at 300 K, and can lie under the conductivity mass where a band isn't parabolic.", "Values are capped at 50 mₑ. A heavier mass is only rough, and the interpolation's noise can make it far too light.", "In reality an actinide's 5f bands are much changed by spin–orbit coupling and by correlation, which are left out, so the figures for any edge that is made of them are only a rough guide.", "Coordinates of k are in the reciprocal axes of the conventional cell.", "The remaining notes are on the crystal's structure and ground state.", "Where empty 5f levels set the gap, that in r²SCAN can be far narrower than a hybrid functional's, and we haven't tested it against measurement.", "With spin–orbit coupling a gap in r²SCAN is usually too narrow, so it needn't be nearer the real one than the gap without."], "caution": "Some of these results are doubtful; see the notes after them.", "values": {"electron_mass_mₑ": 46, "electron_masses_by_direction_mₑ": {"along c": 16, "along b": "over 50", "normal to the bc plane": "over 50"}, "electron_density_of_states_mass_mₑ": 30, "effective_density_of_conduction_states_at_300_K_per_cm3": 4.1e+21, "conduction_bottom_at": "zone-boundary point k = (0.5, 0.5, 0)", "distance_to_the_next_conduction_band_eV": 0.0, "hole_mass_mₑ": 2.9, "hole_masses_by_direction_mₑ": {"along b": 1.6, "at 8° from a": 3.3, "at 8° from the normal to the ab plane": 10}, "hole_density_of_states_mass_mₑ": 5.2, "effective_density_of_valence_states_at_300_K_per_cm3": 3e+20, "valence_top_at": "zone-boundary point k = (0.5, 0.5, 0)", "distance_to_the_next_valence_band_eV": 0.07}, "structure": {"cell": {"a": 11.642, "b": 5.368, "c": 8.045, "beta": 111.25}, "sites": [["Cd", "8f", 0.1503, 0.4813, 0.2776], ["U", "4a", 0, 0, 0], ["O", "4e", 0, 0.1943, 0.25], ["O", "8f", 0.0906, 0.2954, 0.9681], ["O", "8f", 0.1656, 0.1723, 0.6377]], "relaxed_in": "r²SCAN", "starting_structure": "a calculated one from the Materials Project"}, "ground_state": {"method": "r²SCAN", "program": "dft", "energy_above_hull_meV_per_atom": 22, "magnetic_order": "none"}, "notes_on_the_results": {"notes": ["Electrons, whose edge lies at the zone-boundary point k = (0.5, 0.5, 0): 16.2 mₑ along c, 400 along b and 970 normal to the bc plane, with a harmonic mean of 45.9. Their density-of-states mass, with all bands and valleys, is 29.8 mₑ. At the edge's own wavevector, the next band lies 0.08 eV higher. Among the states within 0.1 eV of the edge, that vertical distance falls to zero."], "on_the_method": {"known_error": "We have no test on bands as narrow as its electrons', whose masses depend strongly on the functional, and whose real carriers often hop as small polarons."}}, "run_times": {"this_property": ["r²SCAN single point with band energies, 5 runs (16 atoms, 45 k-points): from 7 s (bands at 69 k-points) to 23 s (bands at 320 k-points) on 16 vCPUs (AMD EPYC), summing to 85 s.", "BoltzTraP2, band interpolation and Boltzmann transport (16 atoms, 8 bands, 590 irreducible k-points): 6 s on 4 vCPUs (AMD EPYC).", "Together these used 23 vCPU-minutes."]}}